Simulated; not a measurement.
{"formula": "SbSeI", "space_group": "Pnma", "property": "the band gap in the modified Becke–Johnson potential, a semilocal stand-in for a hybrid", "method": {"name": "the mBJ potential, starting from the crystal as relaxed in r²SCAN+rVV10", "program": "VASP 6.6.1", "run_in": "mBJ", "in_general": "Tran and Blaha's potential (2009) is made for gaps. It is self-consistent on the ground state's structure and magnetic order, without spin–orbit coupling. In our tests against measured gaps, it erred by 0.2 eV without bias for 29 common s–p semiconductors, where r²SCAN was 0.55 too low. mBJ averaged 0.7 too low for wide-gap insulators, 0.4 for empty d shells and 1.3 for copper(I). Open d shells can be far off. VASP gives the potential and its levels, and our own scripts find the band edges.", "caveats": ["The authors of mBJ fitted its two parameters to the measured band gaps of 23 solids, and this crystal may have been among them."]}, "values": {"band_gap_in_mBJ_in_eV": 1.76, "excess_of_the_least_direct_gap_over_the_band_gap_in_mBJ_in_eV": 0.04}, "structure": {"cell": {"a": 8.835, "b": 4.141, "c": 10.497}, "sites": [["Sb", "4c", 0.1154, 0.25, 0.1293], ["Se", "4c", 0.3357, 0.25, 0.4537], ["I", "4c", 0.015, 0.25, 0.6741]], "relaxed_in": "r²SCAN+rVV10", "starting_structure": "a measured one from the Crystallography Open Database"}, "notes_on_the_results": {"notes": ["Band gap in mBJ, by VASP, on the structure that r²SCAN+rVV10 gave: 1.76 eV, indirect, from a point near k = (0, 0, 0.44) to a point near k = (0.39, 0, 0.43). At their nearest, the two edges' k-points lie 0.27 Å⁻¹ apart. The least direct gap is 1.80 eV, at a point near k = (0.28, 0, 0.36). Here k is in the reciprocal axes of the conventional cell.", "The potential's strength c, which follows from the cell's mean of |∇ρ|/ρ, is 1.22. Becke and Johnson's own potential has c = 1.", "Band gap in r²SCAN+rVV10 itself, by our DFT code in the ground state: 1.62 eV, indirect, from a point near k = (0, 0, 0.43) to a point near k = (0.37, 0, 0.43)."]}, "run_times": {"this_calculation": ["VASP, mBJ ground state and band-edge search (12 atoms, 36 k-points): 3.3 min on 16 vCPUs (Intel Xeon)."]}}